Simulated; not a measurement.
{"formula": "BiNbF10", "space_group": "P-1", "property": "electronic permittivity and Born charges", "method": {"name": "HSE06 perturbation theory, with the ions held, on the structure from r²SCAN+rVV10", "program": "dft", "known_error": "In our tests of HSE06 on 19 crystals without moments, the electronic permittivity was typically 2% from the measured one, and at worst 35% too low."}, "notes": ["The indices and the reflectance, at normal incidence, hold well below the gap and above the vibrations, and the polarisability is by Clausius and Mossotti's relation. A single permittivity is a mean over directions, and the single index and the reflectance follow from the mean electronic permittivity. The principal indices are listed lowest first, and the birefringence is their spread.", "Tensors have x along a and y in the plane of a and b, and a Born tensor is that of the atom at its site's listed position, with a row for each direction of the field. An element's sites are numbered in the structure's order.", "The structure's stability wasn't tested in HSE06.", "The values leave out spin–orbit coupling.", "The remaining notes are on the crystal's structure and ground state.", "The gap of a halide in r²SCAN+rVV10 is typically 25 to 35% too narrow, by our tests."], "caution": "The crystal's structure or ground state is in some doubt; see the notes after the results.", "structure": {"cell": {"a": 5.659, "b": 7.406, "c": 9.037, "alpha": 85.27, "beta": 71.77, "gamma": 79.63}, "sites": [["Bi", "2i", 0.0192, 0.2823, 0.3259], ["Nb", "2i", 0.3309, 0.1264, 0.7839], ["F", "2i", 0.0265, 0.2774, 0.8301], ["F", "2i", 0.0719, 0.8181, 0.4595], ["F", "2i", 0.136, 0.3265, 0.0988], ["F", "2i", 0.1503, 0.9262, 0.7245], ["F", "2i", 0.2998, 0.5485, 0.6529], ["F", "2i", 0.2164, 0.4535, 0.3689], ["F", "2i", 0.3449, 0.0781, 0.2814], ["F", "2i", 0.2742, 0.9777, 0.9635], ["F", "2i", 0.4215, 0.165, 0.5698], ["F", "2i", 0.5242, 0.2721, 0.8283]], "relaxed_in": "r²SCAN+rVV10", "starting_structure": "a guess, made by putting other elements into another crystal's structure, and relaxing or resizing it with learned potentials"}, "values": {"electronic_permittivity": 2.26, "refractive_index": 1.5, "principal_refractive_indices": [1.494, 1.504, 1.515], "birefringence": 0.021, "reflectance_below_the_gap": 0.041, "electronic_polarisability_Å3_per_formula_unit": 12.5, "electronic_permittivity_tensor": [[2.27, -0.01, 0.02], [-0.01, 2.24, 0.01], [0.02, 0.01, 2.29]], "born_charges_e": [{"site": "Bi", "mean": 4.22, "tensor": [[4.31, -0.02, 0.14], [-0.07, 4.58, 0.3], [0.08, 0.22, 3.76]]}, {"site": "Nb", "mean": 5.14, "tensor": [[5.28, -0.14, 0.03], [-0.03, 4.85, 0.01], [0.03, 0.15, 5.31]]}, {"site": "F1", "mean": -0.92, "tensor": [[-1.18, 0.58, 0.17], [0.58, -1.02, -0.12], [0.17, -0.16, -0.57]]}, {"site": "F2", "mean": -0.74, "tensor": [[-0.61, -0.03, 0], [0, -0.72, 0.2], [0, 0.15, -0.91]]}, {"site": "F3", "mean": -0.77, "tensor": [[-0.53, 0.03, 0], [0.01, -0.62, -0.09], [0, -0.05, -1.16]]}, {"site": "F4", "mean": -1.25, "tensor": [[-1.59, -1.05, -0.33], [-0.94, -1.51, -0.31], [-0.3, -0.33, -0.66]]}, {"site": "F5", "mean": -0.79, "tensor": [[-0.84, 0.26, -0.01], [0.24, -0.96, -0.01], [0.04, 0, -0.56]]}, {"site": "F6", "mean": -0.78, "tensor": [[-0.83, -0.23, -0.11], [-0.21, -0.88, -0.15], [-0.12, -0.14, -0.62]]}, {"site": "F7", "mean": -1.27, "tensor": [[-1.61, 1.09, 0.35], [0.95, -1.53, -0.33], [0.31, -0.35, -0.68]]}, {"site": "F8", "mean": -0.97, "tensor": [[-0.58, 0.01, -0.01], [0, -0.75, 0.39], [0, 0.58, -1.58]]}, {"site": "F9", "mean": -0.97, "tensor": [[-0.57, 0.03, -0.03], [0.01, -0.55, 0.23], [-0.03, 0.11, -1.78]]}, {"site": "F10", "mean": -0.9, "tensor": [[-1.24, -0.52, -0.19], [-0.55, -0.89, -0.13], [-0.2, -0.19, -0.57]]}]}, "ground_state": {"method": "r²SCAN+rVV10", "program": "dft", "energy_above_hull_meV_per_atom": 10, "magnetic_order": "none"}, "notes_on_the_results": {"notes": ["The remaining notes are on the crystal's structure and ground state.", "The crystal's relaxation moved far from the starting structure."]}, "run_times": {"this_property": ["HSE06 single point (24 atoms, 12 k-points): 28 s on 16 vCPUs (Intel Xeon).", "HSE06 DFPT permittivity and Born charges with their ground state (24 atoms, 12 k-points, further k-points of its own for the field's response): 3.6 min on 16 vCPUs (Intel Xeon).", "Together these used 65 vCPU-minutes."]}}